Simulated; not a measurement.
{"formula": "CoPd2Sn4", "space_group": "R-3m", "property": "Mössbauer parameters", "of": {"nucleus": "119Sn"}, "method": {"name": "r²SCAN", "program": "dft", "known_error": "In our tests its isomer shifts missed 27 measured ones by 0.12 mm/s on average, and its splittings were typically a quarter off, and too large for tin(II)."}, "notes": ["The parameters are for atoms at rest. Velocities are for the γ ray of 23.87 keV. The splitting has the sign of eQVzz, for the excited level's tabulated quadrupole moment Q of −132 mb (Stone, IAEA, INDC(NDS)-0833, 2021). A site's number counts its element's sites in the structure's order.", "The hyperfine field rests on the calculated magnetic order, leaves out its orbital and dipolar parts, and isn't given as a value. At Sb in Pd₂MnSb it was 15% too large (Phys. Rev. C 13, OSTI 7362589).", "The isomer shift is against CaSnO₃ or SnO₂, from the density at the nucleus by a straight line that is fitted to the measured shifts of 27 sites. How well it ranks similar crystals hasn't been tested.", "Spin–orbit coupling is left out, which can move the gradients at and beside Sn. In our tests it moved some heavy elements' by next to nothing, and Bi's in Bi₂Se₃ by over half.", "The gradients are those of the magnetic state, whose order, uneven filling of the orbitals or slight distortion can give a site a gradient or an asymmetry that the structure's symmetry forbids.", "The remaining notes are on the crystal's structure and ground state.", "r²SCAN puts the magnetic metals Cr, Fe and Co too low in energy beside many of their compounds, so one that has been made can seem unstable, most of all where that element is among its competing phases."], "caution": "The crystal's structure or ground state is in some doubt; see the notes after the results.", "structure": {"cell": {"a": 4.201, "c": 27.893}, "sites": [["Co", "3a", 0, 0, 0], ["Pd", "6c", 0, 0, 0.0934], ["Sn", "6c", 0, 0, 0.1998], ["Sn", "6c", 0, 0, 0.3737]], "relaxed_in": "r²SCAN", "starting_structure": "a calculated one from the Alexandria database"}, "values": {"sites": {"Sn1": {"isomer_shift_mm_per_s": 2.15, "quadrupole_splitting_mm_per_s": -0.43, "Vzz_1e21_V_per_m2": 5.19, "asymmetry": 0.02, "Vzz_axis": "along c (towards a neighbouring Pd)", "contact_hyperfine_field_T": null}, "Sn2": {"isomer_shift_mm_per_s": 1.94, "quadrupole_splitting_mm_per_s": -1.18, "Vzz_1e21_V_per_m2": 14.2, "asymmetry": 0.03, "Vzz_axis": "along c", "contact_hyperfine_field_T": null}}, "mean_isomer_shift_mm_per_s": 2.05}, "ground_state": {"method": "r²SCAN", "program": "dft", "energy_above_hull_meV_per_atom": 85, "magnetic_order": "antiferromagnetic"}, "notes_on_the_results": {"notes": ["At Sn1 the calculation gives a contact hyperfine field of size 1.4 T.", "At Sn2 the calculation gives a contact hyperfine field of size 6.5 T.", "By Löwdin's projections, Sn1's valence shell holds 1.47 s and 2.50 p electrons, of which the p orbital along the axis of Vzz holds 0.82 electrons, and the two across it 0.84 each on average; Sn2's valence shell holds 1.51 s and 2.66 p electrons, of which the p orbital along the axis of Vzz holds 0.78 electrons, and the two across it 0.94 each on average. These counts move charge from anions to cations, so they compare only between sites with like neighbours, and to about 0.03 electron. In our tests an imbalance of under 0.2 electron followed the gradient poorly. In a few test crystals an s electron was worth about +3.6 mm/s of shift, and a p electron −0.4.", "The remaining notes are on the crystal's structure and ground state.", "Only some starts reach its moments, and DFT often gives such a metal moments that the real one lacks, so this one's may not be real."]}, "run_times": {"this_property": ["r²SCAN single point with electric field gradients, 2 runs (14 atoms, spin-polarised): 52 s (360 k-points) and 87 s (756 k-points) on 16 vCPUs (AMD EPYC).", "r²SCAN single point (14 atoms, 392 k-points, spin-polarised): 69 s on 16 vCPUs (AMD EPYC).", "Together these used 55 vCPU-minutes."]}}